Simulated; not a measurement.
{"formula": "TiMnRuSb", "space_group": "F-43m", "property": "magnetic ground state among collinear orders", "method": {"name": "r²SCAN", "program": "dft", "known_error": "On insulators without a U in our tests, it told rightly whether a magnet has a net moment or is an antiferromagnet in 124 of 135, missed measured ordered moments by 0.4 μB on average, and gave an order to 9 of 22 that really have none. Its competing phases and elements may have used one too. Put on one zero, their energies agreed within 0.13 meV per atom in nine of ten, but about one magnetic run in fifty ended in another state."}, "notes": ["The values leave out spin–orbit coupling."], "caution": "Some of these results are doubtful; see the notes after them.", "structure": {"cell": {"a": 6.143}, "sites": [["Ti", "4a", 0, 0, 0], ["Mn", "4c", 0.25, 0.25, 0.25], ["Ru", "4d", 0.75, 0.75, 0.75], ["Sb", "4b", 0.5, 0.5, 0.5]], "relaxed_in": "r²SCAN", "starting_structure": "a calculated one from the Open Quantum Materials Database"}, "values": {"magnetic_order": "none", "kind_of_order_is_decided_in_this_method": true, "net_moment_μB_per_formula_unit": 0.0}, "ground_state": {"method": "r²SCAN", "program": "dft", "energy_above_hull_meV_per_atom": 204}, "notes_on_the_results": {"notes": ["No moments survive from a start with parallel spins.", "In r²SCAN, a gap as narrow as this crystal's is often half the real one, or less."]}}